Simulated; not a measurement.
{"formula": "TiNbCAs", "space_group": "P6_3mc", "property": "electric field gradients and quadrupole couplings", "method": {"name": "r²SCAN", "program": "dft", "known_error": "In our tests on 74 crystals, 83 quadrupole couplings of various elements lay typically 10% from the measured ones, and within 25% four times in five, though small ones can be far off."}, "notes": ["The gradients are for atoms at rest. Vzz is the tensor's principal value of largest size. A coupling is the size of eQVzz/h, for the isotope's tabulated quadrupole moment Q (Stone, IAEA, INDC(NDS)-0833, 2021)."], "caution": "Some of these results are doubtful; see the notes after them.", "values": {"sites": {"Ti": {"Vzz_1e21_V_per_m2": 0.63, "asymmetry": 0.0, "isotope": "49Ti", "quadrupole_coupling_size_MHz": 3.78, "highest_NQR_line_MHz": 0.811}, "Nb": {"Vzz_1e21_V_per_m2": -0.83, "asymmetry": 0.0, "isotope": "93Nb", "quadrupole_coupling_size_MHz": 6.41, "highest_NQR_line_MHz": 1.07}, "C": {"Vzz_1e21_V_per_m2": 0.21, "asymmetry": 0.0}, "As": {"Vzz_1e21_V_per_m2": -6.25, "asymmetry": 0.0, "Vzz_axis": "along c", "isotope": "75As", "quadrupole_coupling_size_MHz": 47.0, "highest_NQR_line_MHz": 23.5}}}, "structure": {"cell": {"a": 3.276, "c": 11.858}, "sites": [["Ti", "2b", "1/3", "2/3", 0], ["Nb", "2b", "1/3", "2/3", 0.3081], ["C", "2a", 0, 0, 0.4086], ["As", "2b", "1/3", "2/3", 0.6525]], "relaxed_in": "r²SCAN", "starting_structure": "a calculated one from the Open Quantum Materials Database"}, "ground_state": {"method": "r²SCAN", "program": "dft", "energy_above_hull_meV_per_atom": 0, "magnetic_order": "none"}, "notes_on_the_results": {"notes": ["By Löwdin's projections, As's p orbital along the axis of Vzz holds 1.32 electrons, and the two across it 1.21 each on average. These counts move charge from anions to cations, so they compare only between sites with like neighbours, and to about 0.03 electron. In our tests an imbalance of under 0.2 electron followed the gradient poorly.", "At Ti, Nb and C, a coarser mesh of k-points may change the gradient by up to a quarter, or by 0.04 × 10²¹ V/m² where it is small."]}, "run_times": {"this_property": ["r²SCAN single point with electric field gradients (8 atoms, 4,375 k-points): 22 s on 16 vCPUs (AMD EPYC).", "r²SCAN single point with electric field gradients (8 atoms, 2,166 k-points): 24 s on 4 vCPUs (AMD EPYC).", "r²SCAN single point (8 atoms, 1,125 k-points): 26 s on 4 vCPUs (AMD EPYC).", "Together these used 9.2 vCPU-minutes."]}}